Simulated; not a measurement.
{"property": "migration barrier of a dopant or an impurity", "host": "BN", "host_structure": "zinc-blende", "guest": "Ru", "defect": "interstitial Ru", "charge": 2, "unpaired_electrons": 0, "choice_of_charge": "A rough first look in r²SCAN tried the charges +4, +3, +2 and +1. This one was taken as the lowest of those over part of the gap. It needn't be the stable one at a given Fermi level.", "definition": "The highest point of the lowest path that was found on which the guest can travel without end in at least one direction, counted from the defect's lowest form (a form is a relaxed local minimum), at a fixed charge and spin. As for diffusion in equilibrium, the path needn't pass through that form, though a guest that starts there has to get out of it first. The guest may take a host atom's site while that atom stays beside it (within 3.3 Å for the lowest form, unless the path has a lower one, and about 4.7 Å on the way, or 0.3 Å more in the larger cell). It leaves out the energy to form the defect, and any trapping at others.", "method": "Plane-wave PAW DFT in our DFT code, on the host's r²SCAN lattice, with the supercell fixed and all atoms free. Forms were relaxed from many starts and joined by climbing-image elastic bands, in r²SCAN at 420 eV, in 128 sites with one mean-value k-point. The search then went on from its low forms and hops in 432 sites with the Γ point. In all it took 95 relaxations and 97 bands in r²SCAN. r²SCAN's barrier is from single points on the deciding structures, at 520 eV with one mean-value k-point. HSE06's adds to each of those the change from r²SCAN to HSE06 in the 128-site cell, where both relaxed the forms and the bands. HSE06 had no search of its own. The barrier has no spin polarisation. Single points at 420 eV, with the searches' k-points, then tested the lowest form and the highest saddle against r²SCAN's triplet and, if that lay under 2.5 eV above, against a start with opposite spins. Warnings about magnetism can come from those. A charged cell has a uniform background, and no correction, which would nearly cancel in a barrier. There is no zero-point, thermal, spin–orbit or added dispersion term.", "known_errors": "Against measured barriers of interstitials, r²SCAN missed 13 in covalent semiconductors, mostly silicon, by 0.11 eV on average (at worst 0.75 too low); 5 of H, Li and He in TiO₂, SnO₂ and In₂O₃ by 0.42 eV on average (at worst 1.15 too low); and 10 loosely measured ones, most in nitrides, by 0.43 eV on average (at worst 1.15 too low). HSE06 did about as well. None was of a halogen or in HfO₂, ZrO₂ or Al₂O₃, and a measured barrier can include trapping or be along a harder direction. The search can miss a lower form or path. A second one, with other random starts and twice the effort, moved 3 of 97 barriers by over 0.1 eV. VASP, on the same structures, came within 0.02 eV of 18 r²SCAN barriers of closed-shell defects in hosts with a gap, on average, and 0.11 at worst.", "migration_barrier_eV": {"r2SCAN": 3.7, "HSE06": 3.87}, "r2SCAN_barrier_is_for_travel": "in all three dimensions", "directions": {"about": "These are r²SCAN's as relaxed, and those by extent count from form A. Directions and planes are in the conventional cell, and stand for their equivalents, which together may span more dimensions than one path does. All but the lowest had a lighter search, and so are upper bounds.", "r2SCAN_barriers_by_extent_of_travel_eV": {"in all three dimensions": 3.66}}, "path": {"about": "Structures and energies here are r²SCAN's as relaxed, before the final single points, and energies count from form A. A letter stands for all of a form's copies by symmetry, and a hop may be taken either way. Up to five of the lowest forms are listed, with those on the path. Other atoms than those named may lie well off their sites.", "forms": {"A": {"r2SCAN_energy_eV": 0.0, "is": "Ru between the sites. Nearest to the guest are 4 B at 1.91 to 1.97 Å and 6 N at 1.96 to 2.03 Å."}, "B": {"r2SCAN_energy_eV": 1.53, "is": "Ru on a site of B, with a displaced B atom 2.0 Å from it. Nearest to the guest are 4 N at 1.86 to 1.97 Å and 1 B at 2.04 Å."}, "C": {"r2SCAN_energy_eV": 2.5, "is": "Ru 0.3 Å from a site of N, with a displaced N atom 1.8 Å from it. Nearest to the guest are 1 N at 1.77 Å and 4 B at 1.88 to 2.09 Å."}, "D": {"r2SCAN_energy_eV": 2.95, "is": "Ru 0.9 Å from a site of N. Nearest to the guest are 1 N at 1.69 Å, 3 B at 1.88 to 2.05 Å and 3 N at 2.02 Å."}, "E": {"r2SCAN_energy_eV": 3.09, "is": "Ru 0.3 Å from a site of B, with a displaced B atom 1.9 Å from it. Nearest to the guest are 4 N at 1.84 to 2.00 Å and 1 B at 1.89 Å."}}, "hops": [{"hop": 1, "between": ["A", "E"], "largest_moves": "B by 1.5 Å and Ru by 1.4 Å", "r2SCAN_energies_along_it_eV": [0.0, 0.01, 0.15, 0.15, 1.56, 3.66, 3.09], "is_the_highest": true, "its_moments_or_occupations_change_on_the_way": true}, {"hop": 2, "between": ["E", "B"], "largest_moves": "B by 1.8 Å and Ru by 0.4 Å", "r2SCAN_energies_along_it_eV": [3.09, 3.28, 3.11, 2.77, 1.88, 1.53]}, {"hop": 3, "between": ["A", "A"], "largest_moves": "B by 0.7 Å", "r2SCAN_energies_along_it_eV": [0.0, 0.01, 0.15, 0.0, 0.0]}], "a_sequence_of_hops_that_repeats": [1, 2, 2, 1, 3], "at_the_highest_saddle": "Nearest to the guest are 1 B at 1.80 Å, 3 N at 1.82 to 1.85 Å and 3 B at 2.20 to 2.21 Å."}, "r2SCAN_as_relaxed_by_sites_in_the_supercell_eV": {"128": 3.68, "432": 3.66, "128, for the larger cell's form and saddle": 3.66}, "structures": {"about": "The cells are the host's r²SCAN ones. The atoms are those within 4.5 Å of the guest, in Å from it, as r²SCAN relaxed them. The saddle needn't lie beside the lowest form.", "space_group": "F-43m (216)", "conventional_cell_ang": [[3.61, 0.0, 0.0], [0.0, 3.61, 0.0], [0.0, 0.0, 3.61]], "supercell_ang": [[0.0, 10.829, 10.829], [10.829, 0.0, 10.829], [10.829, 10.829, 0.0]], "lowest_form": ["Ru 0.00 0.00 0.00", "B 1.27 -0.74 1.22", "B 1.15 0.95 -1.21", "B -0.72 1.28 1.25", "N -1.95 -0.19 -0.08", "B -1.26 -1.29 -0.80", "N 0.20 0.13 -1.96", "N -0.16 -1.97 -0.07", "N 0.11 0.09 2.01", "N 0.00 2.01 0.18", "N 2.03 0.02 0.10", "B -2.70 0.88 -0.89", "B -0.85 0.96 -2.72", "B 0.92 -2.73 -0.89", "B -0.88 2.78 -0.84", "B 1.00 -0.91 -2.73", "B -2.73 -0.93 0.99", "N -1.73 1.81 -1.74", "B -0.90 -2.76 0.98", "B -0.86 -0.89 2.81", "B 2.82 -0.92 -0.87", "N 1.85 -1.78 -1.75", "N -1.76 -1.79 1.87", "B 1.02 2.82 0.99", "B 2.85 0.99 0.99", "B 1.03 1.01 2.86", "N -1.80 1.87 1.92", "N 1.90 -1.81 1.90", "N -1.85 -1.88 -1.90", "N 1.90 1.86 1.88", "N 1.95 1.91 -1.81", "B -2.70 -0.89 -2.72", "B -0.86 -2.74 -2.72", "B -2.68 2.76 0.95", "B -2.68 0.91 2.79", "N -1.75 0.02 -3.57", "N -3.55 1.81 0.05", "B 0.94 -2.70 2.78", "B 2.78 -2.71 0.94", "B 0.95 2.78 -2.70", "B -2.75 -2.78 -0.85", "N 0.06 -1.80 -3.58", "N -3.59 0.01 -1.79", "N 1.84 -3.58 0.05", "N -3.57 0.01 1.87", "B 2.83 0.92 -2.72", "N 0.06 3.64 -1.75", "B 2.81 2.78 -0.84", "N 0.04 -3.62 -1.79", "N 0.06 1.86 -3.60", "N 0.05 -3.60 1.86", "N -3.61 -1.84 0.05", "N -1.80 -3.64 0.05", "N -1.77 3.66 0.06", "B -0.83 2.80 2.83", "N -1.75 0.03 3.67", "N 1.90 0.02 -3.60", "B 2.83 -0.85 2.82", "N 0.06 -1.78 3.67", "N 3.68 0.02 -1.77", "N 3.69 -1.80 0.05", "N 1.89 3.66 0.06", "N 0.07 3.68 1.89", "N 3.70 1.86 0.05", "N 0.07 1.87 3.70", "N 3.70 0.04 1.88", "N 1.89 0.04 3.70"], "highest_saddle": ["Ru 0.00 0.00 0.00", "B -0.46 -0.79 -1.55", "N 0.69 -1.53 0.70", "N -1.55 0.69 0.68", "N 0.74 0.78 -1.50", "B 1.51 1.54 -0.40", "B 1.51 -0.46 1.52", "B -0.48 1.53 1.52", "N 0.48 0.50 2.33", "N 2.36 0.51 0.53", "N 0.49 2.37 0.53", "N -1.56 -1.56 -1.49", "B 1.52 -0.33 -2.23", "B 1.45 -2.28 -0.37", "B -0.41 -2.27 1.47", "B -0.39 1.52 -2.25", "B -2.29 1.46 -0.39", "B -2.29 -0.40 1.47", "N 2.31 -1.28 -1.28", "N -1.31 2.33 -1.28", "N -1.31 -1.30 2.32", "N 0.40 -1.22 -2.97", "B -2.29 -2.26 -0.37", "B -2.35 -0.42 -2.26", "B 3.24 -0.39 -0.37", "B -0.42 -0.40 3.25", "B -0.42 3.26 -0.38", "B -0.50 -2.43 -2.24", "N -1.32 0.52 -3.08", "N -1.32 -3.12 0.52", "N 0.47 -3.14 -1.29", "N -3.14 0.50 -1.29", "N -3.14 -1.30 0.52", "N 2.36 -1.32 2.39", "N 2.38 2.40 -1.29", "N -1.34 2.37 2.38", "B 1.41 1.42 3.24", "B 3.23 1.43 1.44", "B 1.41 3.25 1.44", "N 2.36 0.53 -3.13", "N 2.34 -3.15 0.52", "N 0.50 -3.14 2.36", "N 0.50 2.37 -3.13", "N -3.16 2.35 0.52", "N -3.16 0.51 2.36", "N 2.30 2.32 2.33", "B -0.44 -0.37 -4.01", "B -0.43 -4.04 -0.37", "B -4.05 -0.40 -0.38", "B 3.25 1.44 -2.19", "B 3.24 -2.22 1.44", "B 1.42 3.27 -2.20", "B 1.40 -2.22 3.26", "B -2.24 3.25 1.43", "B -2.24 1.42 3.26", "N 4.12 0.52 -1.28", "N 4.12 -1.30 0.53", "N 0.49 4.13 -1.29", "N 0.49 -1.30 4.13", "N -1.32 0.51 4.13", "N -1.32 4.13 0.53", "B 3.22 -2.20 -2.19", "B 1.41 1.44 -4.02", "B -2.23 3.24 -2.19"]}, "warnings_in_any_run_including_those_set_aside": {"cutoff_below_recommended": "The cutoff of 420 eV is below the recommended 500 eV.", "changed_orbitals": "An atom's p, d or f electrons moved to other orbitals or atoms between two SCF runs.", "changed_spin": "The magnetic moment of an atom or the cell changed by 0.1 Bohr magnetons between two SCF runs.", "neb_end_point": "The first end point is at least 0.047 eV higher than another geometry on the same side of the energy maximum, so the barrier from this end point is underestimated.", "neb_electronic_states": "The barrier may be based on energies from two different electronic states.", "lost_moment": "An atom or the cell lost its initial magnetic moment."}, "run_times": ["a first look at one charge, with several r²SCAN relaxations side by side, in our DFT code (129 atoms): 412 s on 16 vCPUs (AMD EPYC).", "a stretch of the search, which is many r²SCAN relaxations and elastic bands, in our DFT code, 4 runs (129 to 433 atoms): 990 to 6,360 s each on 16 vCPUs (AMD EPYC).", "r²SCAN single point, in our DFT code, 2 runs (129 atoms): 17 to 21 s each on 16 vCPUs (AMD EPYC).", "r²SCAN single point, at the higher cutoff and on the finer mesh, in our DFT code, 2 runs (433 atoms): 60 to 82 s each on 16 vCPUs (AMD EPYC).", "relaxations in r²SCAN and then in HSE06, in our DFT code (129 atoms): 59 s on 16 vCPUs (AMD EPYC).", "elastic bands in r²SCAN and then in HSE06, with their ends' relaxations, in our DFT code (129 atoms): 627 s on 16 vCPUs (AMD EPYC).", "HSE06 single point, in our DFT code (129 atoms): 37 s on 16 vCPUs (AMD EPYC).", "r²SCAN single points that test a closed shell against spin-polarised states, in our DFT code (433 atoms): 285 s on 16 vCPUs (AMD EPYC).", "r²SCAN and HSE06 single points that test a closed shell against spin-polarised states, in our DFT code, 2 runs (129 atoms): 150 s each on 16 vCPUs (AMD EPYC)."]}